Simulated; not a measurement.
{"formula": "Mg3ZnS4", "space_group": "P-43m", "property": "point defect", "of": {"defect": "S on Zn's site"}, "method": {"name": "HSE06 supercell at one k-point, with the atoms held where r²SCAN left them after a search in PBEsol, and corrected for its size", "program": "VASP 6.6.1, with our DFT code for the band gap and the permittivities, and pydefect 0.10.1 for the correction"}, "notes": ["Only the nearest neighbours are listed, so longer bonds may be left out.", "The remaining notes are on the crystal's structure and ground state.", "The gap in r²SCAN is typically 20 to 30% too narrow, by our tests."], "caution": "Some of these results are doubtful; see the notes after them.", "values": {"host_band_gap_eV": 4.1, "stable_charges": [3, 2, 1, 0, -1, -2], "transition_levels": [{"charges": "+3/+2", "above_valence_band_eV": 0.08, "below_conduction_band_eV": 4.02}, {"charges": "+2/+1", "above_valence_band_eV": 0.31, "below_conduction_band_eV": 3.79}, {"charges": "+1/0", "above_valence_band_eV": 0.94, "below_conduction_band_eV": 3.16}, {"charges": "0/-1", "above_valence_band_eV": 2.35, "below_conduction_band_eV": 1.75}, {"charges": "-1/-2", "above_valence_band_eV": 2.64, "below_conduction_band_eV": 1.46}]}, "structure": {"cell": {"a": 5.594}, "sites": [["Mg", "3c", 0, 0.5, 0.5], ["Zn", "1a", 0, 0, 0], ["S", "4e", 0.2437, 0.2437, 0.2437]], "relaxed_in": "r²SCAN", "starting_structure": "a calculated one from the Alexandria database"}, "ground_state": {"method": "r²SCAN", "program": "our DFT code", "energy_above_hull_meV_per_atom": 35, "magnetic_order": "none"}, "notes_on_the_results": {"notes": ["Charges from +4 to −4 were calculated, in a supercell of 48 atoms whose images lie 9.7 Å apart. There, at one mean-value k-point, away from Γ, VASP relaxed 32 defect structures with PBEsol, and then, with r²SCAN, the best at each charge that the defect held. A relaxation stops, often at its first step in the second functional, once it is predicted to gain under 4 meV more in the first or 8 meV in the second, and that gain is counted. One that runs out of steps may have up to 50 meV left. The size correction (after Kumagai and Oba) uses a static permittivity of 6.8.", "VASP then ran HSE06 on eight of the defect's structures and on the perfect cell, with the atoms held. Those are the states that were stable in r²SCAN or might become so, and the hybrid hasn't tested any other charge. The valence-band top is the perfect cell's highest level, moved by r²SCAN's step from its k-point to the true top, and the gap of 4.1 eV is HSE06's by our DFT code.", "As the Fermi level rises through the gap, the defect's charge goes from +3 to +2, then +1, then 0, then −1, then −2. (+3/+2) lies 0.08 eV above the valence-band top and 4.02 eV below the conduction-band bottom. (+2/+1) lies 0.31 eV above the valence-band top and 3.79 eV below the conduction-band bottom. (+1/0) lies 0.94 eV above the valence-band top and 3.16 eV below the conduction-band bottom. (0/−1) lies 2.35 eV above the valence-band top and 1.75 eV below the conduction-band bottom. (−1/−2) lies 2.64 eV above the valence-band top and 1.46 eV below the conduction-band bottom.", "Counting from the valence-band top, the study from r²SCAN's energies, in the same gap, has (+2/+1) at 0.36 eV; (+1/0) at 1.01 eV; (0/−1) at 2.34 eV; (−1/−2) at 2.70 eV.", "At a charge of +3, with one unpaired electron and 71% of the atoms' spin on one S, it has 3 S at 2.10 Å, where Zn had 4 S at 2.36 Å (of which 1 S is now 3.00 Å away). At a charge of +2, it has 4 S at 2.25 to 2.39 Å, where Zn had 4 S at 2.36 Å. At a charge of +1, with one unpaired electron and 72% of the atoms' spin on two S, it has 3 S at 2.21 to 2.56 Å, where Zn had 4 S at 2.36 Å (of which 1 S is now 2.94 Å away), and lies 0.5 Å off the site. At a charge of 0, it has 3 S at 2.32 to 2.42 Å, where Zn had 4 S at 2.36 Å (of which 1 S is now 3.35 Å away), and lies 0.9 Å off the site. At a charge of −1, with one unpaired electron and 58% of the atoms' spin on one S, it has 1 S at 2.11 Å, where Zn had 4 S at 2.36 Å (of which 3 S are now 2.82 to 3.52 Å away), and lies 1.2 Å off the site.", "At a charge of −4 at least one starting structure didn't settle, or rearranged the whole cell, and is left out. That near the valence-band top, and at so high a charge, (+3/+2) may not lie in the gap at all, given the error of the correction for the cell's size.", "The charge +2 is stable by only 0.11 eV, which is within this method's error, so it may not be stable at all. HSE06 often makes so wide a gap too narrow, by a few tenths of an eV or, in the widest, by over 2 eV, so levels may lie further from one edge or both than is given, and one just inside the true gap may be missed."], "on_the_method": {"known_error": "This sort of defect wasn't checked systematically, but donors' levels deeper than 0.1 eV were 0.3 eV from measured ones on average, and anion vacancies' 0.5 eV."}}, "run_times": {"this_property": ["Our DFT code, r²SCAN single point (8 atoms, 54 k-points): 2 s on 4 vCPUs (AMD EPYC 9R45).", "Our DFT code, HSE06 single point (8 atoms, 32 k-points): 11 s on 16 vCPUs (AMD EPYC).", "Our DFT code, r²SCAN single point with band energies (8 atoms, 108 k-points, bands at 4 k-points): 6 s on 4 vCPUs (AMD EPYC).", "Our DFT code, r²SCAN DFPT Γ-point phonons, permittivity and Born charges with their ground state (8 atoms, 54 k-points, further k-points of its own for the field's response): 38 s on 4 vCPUs (AMD EPYC).", "pydefect, finite-size charge corrections, 42 runs: 2 to 3 s each on 4 vCPUs (AMD EPYC), summing to 1.8 min.", "Its runs, timed or not, include those on the perfect crystal, and the semilocal search for the defect's structures."]}}